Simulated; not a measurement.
{"step": "Hf(NH3)I* → Hf(NH3)* + I*", "face": "HfN(100)", "about": "Part of a network of reactions for the thermal atomic layer deposition of HfN on itself. The slab was cut from the crystal at rev-vdW-DF2's lattice (a = 4.529 Å), and is 6.9 Å thick, with its lowest 50% of atoms held and Hf and N outermost. In rev-vdW-DF2 it had the lowest surface energy of 6 endings with the film's own formula, of 6 low-index faces that aren't polar, each in its smallest cell. In rev-vdW-DF2's tests of this slab with Cl, CO and an adatom, a finer k-mesh than the energies' moved an energy of adsorption by up to 0.02 eV (1.1%), a wider cell (where the site was the same) by 0.01 eV (0.6%), and more held layers by 0.07 eV (3.0%), where the percentages are of those energies' mean size. Its low work function can bring the program's warning of density in the vacuum, but 7.5 Å more vacuum moved the energies of NH₃, NH₂ and Br by at most 0.001 eV (0.1% of their binding). Vibrations are taken on a rigid slab, so by the reduced mass the stretch of a bond to one of its N, other than H's, can be a quarter or more too low.", "method": "Plane-wave PAW DFT in our DFT code. rev-vdW-DF2 made the structures and vibrations, from starts that learned potentials proposed, and r²SCAN+rVV10, optB88-vdW and RPBE are single points on those structures. optB88-vdW is close kin to rev-vdW-DF2, so their agreement shows little, and RPBE has no dispersion, so it binds large fragments too weakly. A star marks what is adsorbed. Each fragment is alone in its cell on a clean face, where a film that grows is crowded and rough. Energies are electronic, with no zero-point energy unless they say so. The slab is Hf40N40, with its lowest 40 atoms held, in a cell of 1.03 nm² by 25 Å, with a dipole correction. Its k-mesh is 2×2 shifted for structures and 3×3 for energies, which are extrapolated from a Gaussian smearing of 0.2 eV. Each energy had a search for lower electronic states. rev-vdW-DF2's also tested for a magnet, and the other methods have spin only where it found one. Wavenumbers are with the slab held still, so by the reduced mass the stretch of a bond to one of its atoms is too low, by up to about half where that atom is much the lighter. Reactants and products are each at their lowest found, and apart, from runs that aren't among those timed here. Atoms count as bonded within 1.22 times the sum of their covalent radii plus 0.1 Å, and hollows of different stacking aren't told apart.", "search": "The learned potential PET-MAD began 18 scans and 40 guesses with the bonds half made, and refined the lowest, which it also tried at 24 other places. Another learned potential climbed from 32 copies of the lowest tops. DFT tried 4 of the lowest paths, and a lower one may exist. Moves between sites and conformers are taken to be faster than the step. One calculator jumped between all these structures, which is the likely cause of any warning on its trajectory's energy.", "known_errors": ["Against 15 barriers of small molecules on Ru, Rh, Ir and NiAl, derived from measurements (three are those of functionals that match molecular beams, one of them RPBE), the mean absolute error was 0.41 eV (46% of the mean size) in rev-vdW-DF2, 0.50 (55%) in r²SCAN+rVV10, 0.35 (39%) in optB88-vdW and 0.16 (18%) in RPBE. On average rev-vdW-DF2 put the 7 from the gas 0.56 eV (77%) too low, the 5 splittings on the surface 0.29 eV (31%) too low and the 3 recombinations 0.28 eV (22%) too high. In rev-vdW-DF2, 29 differences between them of over 0.2 eV (0.87 on average) were 58% off, and 86% had the right sign. So rev-vdW-DF2 missed our pass mark (0.2 eV and 25%, with differences under 50% off and 85% right in sign). RPBE met it. Trends between faces are barely tested. No measured case had a halogen, a precursor or a large ligand, or was on Mo or a silicide.", "In all 26 whole reactions that were checked against tabulated enthalpies (of metal halides, carbonyls and RuO₄), all four methods put the way from the gaseous precursor to the film too far uphill, by a mean 1.6 to 1.9 eV a molecule (47% to 57% of the mean size). Their spread doesn't show this error, and how it's shared among the steps is unknown.", "A random 162 steps were searched again on PET-MAD alone, about three times as hard and from another seed. In rev-vdW-DF2 its top was over 0.1 eV lower (about 14% of a typical barrier) in 24, and that much higher in 11. Only 10 of the lower ones were converged saddles that lead to the products, and those were at most 0.5 eV lower.", "As a test of the program alone, VASP made r²SCAN+rVV10 single points on the same structures for 1099 steps of smaller fragments without spin. Its barriers differed from our DFT code's by a mean 0.004 eV (0.6% of their mean size), and by at most 0.03."], "outcome": "The top is a saddle that was converged on DFT's forces, with a negative curvature along its mode. DFT relaxations from its two sides gave the structures before and after it. Those could stop at 0.05 eV/Å, so either may be a shelf and no true minimum.", "top_above_the_reactants_eV": {"rev-vdW-DF2": 0.34, "r²SCAN+rVV10": 0.31, "optB88-vdW": 0.3, "RPBE": 0.35, "range": "0.05 eV, 15% of their mean size (0.04 eV without RPBE)"}, "reaction_energy_eV": {"rev-vdW-DF2": 0.58, "r²SCAN+rVV10": 0.5, "optB88-vdW": 0.53, "RPBE": 0.45, "range": "0.13 eV, 25% of their mean size (0.08 eV without RPBE)", "signs": "agree"}, "rates": {"about": "By transition-state theory, at kT/h over the highest in free energy of the top and the two sides, with no tunnelling, diffusion or count of equivalent paths. Where two fragments meet, a constant is per site, and is to be multiplied by both coverages. The adsorbate's atoms vibrate harmonically on a rigid slab, with imaginary modes and those under 50 cm⁻¹ raised to that, which understates the entropy of what is loosely bound.", "°C": [200, 300, 400], "forward": {"rev-vdW-DF2_zero_point_change_to_the_top_eV": 0.0, "rev-vdW-DF2_prefactor_over_the_top_at_300_°C_per_s": "8.5e+11", "log10_rate_constant_per_s": {"rev-vdW-DF2": [7.0, 8.2, 9.0], "r²SCAN+rVV10": [7.9, 8.9, 9.6], "optB88-vdW": [7.6, 8.6, 9.4], "RPBE": [8.3, 8.9, 9.3], "range": [1.3, 0.7, 0.6], "range_without_RPBE": [0.9, 0.7, 0.6]}}, "backward": {"rev-vdW-DF2_zero_point_change_to_the_top_eV": 0.01, "rev-vdW-DF2_prefactor_over_the_top_at_300_°C_per_s": "6.6e+11", "log10_rate_constant_per_s": {"rev-vdW-DF2": [13.0, 13.1, 13.1], "r²SCAN+rVV10": [13.0, 13.1, 13.1], "optB88-vdW": [13.0, 13.1, 13.1], "RPBE": [12.9, 12.7, 12.5], "range": [0.1, 0.4, 0.6], "range_without_RPBE": [0.0, 0.0, 0.0]}}}, "in_rev-vdW-DF2": {"apart": {"Hf(NH3)I*": "Hf to 4 Hf and 1 N; I to 1 Hf", "Hf(NH3)*": "Hf to 4 Hf and 1 N", "I*": "I to 1 Hf"}, "along_the_path": {"before": {"eV_against_the_top_on_the_structures_mesh": -0.32, "parting_Hf1–I2_Å": 2.89, "bonded": "Hf to 4 Hf and 1 N; I to 1 Hf"}, "top": {"eV_against_the_top_on_the_structures_mesh": 0.0, "parting_Hf1–I2_Å": 3.89, "bonded": "Hf to 4 Hf and 1 N; I to 2 Hf"}, "after": {"eV_against_the_top_on_the_structures_mesh": -0.1, "parting_Hf1–I2_Å": 4.92, "bonded": "Hf to 4 Hf and 1 N; I to 1 Hf"}}, "at_the_top": {"bonds_to_the_slab_Å": {"Hf1–N(s)": [2.11], "Hf1–Hf(s)": [3.07, 3.08, 3.09, 3.11], "I2–Hf(s)": [3.14, 3.33]}, "own_bonds_Å": {"Hf1–N3": 2.37, "N3–H4": 1.03, "N3–H5": 1.03, "N3–H6": 1.03}, "bader_charge_e": -0.18, "bader_charges_e": {"Hf1": 0.52, "I2": -0.7, "N3": -1.14, "H4": 0.4, "H5": 0.37, "H6": 0.37}, "work_function_eV": {"clean": 2.87, "with_it": 2.43}, "d_band_centre_of_the_bonded_atoms_when_clean_eV": 1.44, "moment_of_the_cell_μB": 1.25, "largest_move_of_a_slab_atom_Å": 0.14, "wavenumbers_cm-1": "15i 39 43 73 80 82 97 122 144 308 456 510 1171 1576 1587 3254 3373 3422", "structure_Å": "Hf1 0.00 0.00 2.03; I2 3.78 -0.51 2.79; N3 0.48 0.15 4.34; H4 1.51 0.22 4.39; H5 0.08 0.97 4.81; H6 0.21 -0.68 4.89; Hf(s) -1.03 -2.09 -0.03; Hf(s) 1.02 2.01 -0.05; Hf(s) -2.08 0.99 -0.03; Hf(s) 2.06 -1.05 -0.01; N(s) -0.02 -0.04 -0.08; Hf(s) 5.02 -0.05 -0.06"}}, "notes": ["In rev-vdW-DF2, r²SCAN+rVV10, optB88-vdW, RPBE the top lies below the reactants or the products, so the barrier is only the rise to the higher of those."], "notes_on_the_results": {"doubts": ["The minimum just after the top lies 0.29 eV below the products apart, so the way back from there is that much higher."]}, "run_times": ["a search for a fragment's poses with the learned potential PET-MAD (86 atoms): 637 s on 16 vCPUs (Intel Xeon).", "a search for a step's saddles with the learned potential PET-MAD (86 atoms): 589 s on 16 vCPUs (Intel Xeon).", "rev-vdW-DF2 search for a saddle and its ends in our DFT code, with the learned potential PET-MAD choosing the steps, 2 runs (86 atoms): 2,781 to 3,018 s each on 16 vCPUs (Intel Xeon).", "rev-vdW-DF2 relaxation of a slab in our DFT code (80 atoms): 41 s on 16 vCPUs (AMD EPYC).", "rev-vdW-DF2 single point on a slab in our DFT code, with a search for lower electronic states, 3 runs (80 to 86 atoms): 50 to 641 s each on 16 vCPUs (AMD EPYC, Intel Xeon).", "r²SCAN+rVV10 single point on a slab in our DFT code, with a search for lower electronic states, 2 runs (80 to 86 atoms): 185 to 2,045 s each on 16 vCPUs (AMD EPYC, Intel Xeon).", "optB88-vdW single point on a slab in our DFT code, with a search for lower electronic states, 2 runs (80 to 86 atoms): 68 to 936 s each on 16 vCPUs (AMD EPYC, Intel Xeon).", "RPBE single point on a slab in our DFT code, with a search for lower electronic states, 2 runs (80 to 86 atoms): 60 to 634 s each on 16 vCPUs (AMD EPYC).", "searches for saddles and their ends with a learned potential, and not DFT (86 atoms): 29 s on one shared H100.", "rev-vdW-DF2 force constants of an adsorbate by finite differences in our DFT code (86 atoms): 3,275 s on 16 vCPUs (Intel Xeon)."]}